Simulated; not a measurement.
{"formula": "Cu3VS4", "space_group": "P-43m", "property": "point defect", "of": {"defect": "V on Cu's site"}, "method": {"name": "r²SCAN supercell at one k-point, searched from several starting structures in PBEsol, corrected for its size, and set against HSE06's band edges", "program": "VASP 6.6.1, with our DFT code for the band edges and the permittivity, and pydefect 0.10.1 for the correction", "known_error": "This sort of defect wasn't checked systematically, but donors' levels deeper than 0.1 eV were 0.4 eV from measured ones on average, and anion vacancies' 0.6 eV; formation energies were 0.5 eV off for Schottky and Frenkel pairs, nearly all in halides, and a like calculation of neutral oxygen vacancies was 0.8 eV off."}, "notes": ["Where V has a partly filled d or f shell, its levels are less sure, since r²SCAN misplaces such a shell.", "The remaining notes are on the crystal's structure and ground state.", "r²SCAN puts Cu's and Ag's filled d levels too high, so such a compound's gap is typically 0.6 to 1.1 eV too narrow, and can close."], "caution": "Some of these results are doubtful; see the notes after them.", "values": {"host_band_gap_eV": 2.04, "stable_charges": [1, 0, -1], "transition_levels": [{"charges": "+1/0", "above_valence_band_eV": 0.86, "below_conduction_band_eV": 1.18}, {"charges": "0/-1", "above_valence_band_eV": 1.72, "below_conduction_band_eV": 0.32}], "formation_energy_with_fermi_level_at_valence_band_top_eV": {"+2": 1.28, "+1": 0.59, "0": 1.45, "-1": 3.17}, "formation_energy_with_fermi_level_in_mid_gap_eV": 1.45, "growth_for_these_energies": {"favours_the_defect": "most", "chemical_potentials_from_elements_at_0_K_eV": {"V": -1.69, "Cu": 0.0}, "in_equilibrium_with": ["elemental Cu", "solid V₃S₄ from the Materials Project"]}, "opposite_growth": {"chemical_potentials_from_elements_at_0_K_eV": {"V": -3.56, "Cu": -0.17}, "in_equilibrium_with": ["solid CuS from our own calculations"], "adds_to_formation_energy_eV": 1.71}, "unpaired_electrons": {"+1": 3, "0": 2, "-1": 1}, "capture_of_a_carrier": {"charge_before": 1, "captures": "electron", "zero_phonon_line_eV": 1.18, "relaxation_energy_eV": 0.07, "mean_phonon_energy_meV": null, "huang_rhys_factor": null, "classical_barrier_to_nonradiative_capture_eV": null, "emission_peak_if_radiative_eV": 1.1, "emission_width_at_300_K_eV": 0.14}}, "structure": {"cell": {"a": 5.375}, "sites": [["Cu", "3c", 0, 0.5, 0.5], ["V", "1b", 0.5, 0.5, 0.5], ["S", "4e", 0.2632, 0.2632, 0.2632]], "relaxed_in": "r²SCAN", "starting_structure": "a measured one from the Crystallography Open Database"}, "ground_state": {"method": "r²SCAN", "program": "our DFT code", "energy_above_hull_meV_per_atom": 0, "magnetic_order": "none"}, "notes_on_the_results": {"notes": ["Charges from +4 to −2 were calculated, in a supercell of 64 atoms whose images lie 10.8 Å apart. There, at one mean-value k-point, away from Γ, VASP relaxed 36 defect structures with PBEsol, and then, with r²SCAN, the best at each charge that the defect held. A relaxation stops, often at its first step in the second functional, once it is predicted to gain under 4 meV more in the first or 8 meV in the second, and that gain is counted. One that runs out of steps may have up to 50 meV left. The size correction (after Kumagai and Oba) uses a static permittivity of 7.2.", "Aligned by the mean electrostatic potential, HSE06's valence-band top lies 0.58 eV below r²SCAN's, and its conduction-band bottom 0.26 eV above r²SCAN's, whose gap is 1.20 eV with the supercell's settings. Unless it is said below, a deep level stays put while those edges move, so its depth changes by that edge's shift.", "At a charge of +1, with three unpaired electrons and 58% of the atoms' spin on one V, it has 4 S at 2.31 Å and 2 V at 2.79 Å, where Cu had 4 S at 2.29 Å and 2 V at 2.69 Å. At a charge of 0, with two unpaired electrons and 59% of the atoms' spin on one V, it has 4 S at 2.31 Å and 2 V at 2.72 Å, where Cu had 4 S at 2.29 Å and 2 V at 2.69 Å. At a charge of −1, with one unpaired electron and 65% of the atoms' spin on one V, it has 4 S at 2.30 Å and 2 V at 2.72 Å, where Cu had 4 S at 2.29 Å and 2 V at 2.69 Å.", "At a charge of +1 the defect can capture an electron from the conduction-band bottom, which frees 1.18 eV. The atoms then move, by 1.3 amu^½ Å in mass-weighted distance, and give 0.07 eV to phonons, so the emission peaks at 1.10 eV. They relax too little within the cell for the phonons' energy to be told from noise, but by a classical estimate the band is 0.14 eV wide at half its height at 300 K. As it came, that energy is 31 meV, for a Huang–Rhys factor of 2.4, which is only for information. The two states' parabolas cross 4.2 eV up, which is the classical barrier to capture without light. Any error in HSE06's gap passes into these energies. This isn't the light of a transition within V's own d or f shells, which wasn't calculated. With so little relaxation the barrier can't be told from noise either. In our tests in GaN, this method's emission peaks were 0.15 to 0.9 eV too low.", "With the Fermi level at the valence-band top, the formation energy is 6.23 eV at a charge of −2. By these runs that charge is never stable, and in a larger cell the defect may not keep it.", "At a charge of +2, where it isn't stable, the last carriers may be the band's own, which only so small a cell holds near the defect. Only the nearest neighbours are listed, so longer bonds may be left out."]}, "run_times": {"this_property": ["Our DFT code, r²SCAN single point (8 atoms, 54 k-points): 7 s on 4 vCPUs (AMD EPYC).", "Our DFT code, HSE06 single point with band energies (8 atoms, 5×5×5 k-mesh, bands at 4 k-points): 64 s on 16 vCPUs (AMD EPYC).", "Our DFT code, r²SCAN single point with band energies (8 atoms, 128 k-points, bands at 4 k-points): 7 s on 4 vCPUs (AMD EPYC).", "Our DFT code, r²SCAN DFPT Γ-point phonons, permittivity and Born charges with their ground state (8 atoms, 5×5×5 k-mesh, further k-points of its own for the field's response): 19 s on 16 vCPUs (AMD EPYC).", "pydefect, finite-size charge corrections, 37 runs: 2 to 4 s each on 4 vCPUs, summing to 89 s.", "Its runs, timed or not, include those on the perfect crystal, and any on an element, but not those behind its hull of competing phases."]}}